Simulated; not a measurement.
{"formula": "Cs7Fe4S8", "space_group": "Cc", "property": "effective masses", "method": {"name": "r²SCAN+rVV10 without spin–orbit coupling or phonons, as the bare bands' conductivity masses, averaged over each edge's carriers at 300 K", "program": "The DFT code and BoltzTraP2 26.3.1"}, "notes": ["A carrier's mass is the harmonic mean over directions.", "The distance to the next band is the least at one k-point, among the states within 0.1 eV of the edge.", "A density-of-states mass is that of one band with both spins which would hold as many carriers.", "The moments are held in their order, which a real crystal may have lost at 300 K. Another order, even of nearly the same energy, can halve or double a heavy mass.", "Values are capped at 50 mₑ. A heavier mass is only rough, and the interpolation's noise can make it far too light.", "Coordinates of k are in the reciprocal axes of the conventional cell.", "The remaining notes are on the crystal's structure and ground state.", "r²SCAN's large moments can open a gap in a chalcogenide or pnictide of Fe, Co or Ni that is really a metal, as FeSe is, though a real gap may also be over twice as wide.", "r²SCAN+rVV10 can choose the wrong magnetic order, or give one to a crystal that really has none.", "r²SCAN puts the magnetic metals Cr, Fe and Co too low in energy beside many of their compounds, so this crystal's energy above the hull may be too high."], "caution": "Some of these results are doubtful; see the notes after them.", "values": {"electron_mass_mₑ": "over 50", "electron_masses_by_direction_mₑ": {"along b": "over 50", "at 8° from [10−1]": "over 50", "along [101]": "over 50"}, "electron_density_of_states_mass_mₑ": 13, "effective_density_of_conduction_states_at_300_K_per_cm3": 1.1e+21, "conduction_bottom_at": "near k = (0, 0.6, 0)", "distance_to_the_next_conduction_band_of_its_spin_eV": 0.0, "distance_to_the_conduction_bottom_of_the_other_spin_eV": 0.51, "hole_mass_mₑ": "over 50", "hole_masses_by_direction_mₑ": {"at 10° from the normal to the ab plane": "over 50", "along b": "over 50", "at 10° from a": "over 50"}, "hole_density_of_states_mass_mₑ": 13, "effective_density_of_valence_states_at_300_K_per_cm3": 1.2e+21, "valence_top_at": "zone-boundary point k = (1, 0, 0)", "distance_to_the_next_valence_band_of_its_spin_eV": 0.0, "distance_to_the_valence_top_of_the_other_spin_eV": 0.19}, "structure": {"cell": {"a": 18.727, "b": 8.528, "c": 16.646, "beta": 117.3}, "sites": [["Cs", "4a", 0, 0.2264, 0], ["Cs", "4a", 0.0097, 0.228, 0.2355], ["Cs", "4a", 0.0116, 0.2546, 0.4739], ["Cs", "4a", 0.2466, 0.243, 0.0972], ["Cs", "4a", 0.2548, 0.2454, 0.3483], ["Cs", "4a", 0.2719, 0.2445, 0.6268], ["Cs", "4a", 0.2778, 0.2617, 0.8783], ["Fe", "4a", 0.0654, 0.1562, 0.7078], ["Fe", "4a", 0.0734, 0.3873, 0.8312], ["Fe", "4a", 0.453, 0.1276, 0.151], ["Fe", "4a", 0.4537, 0.3443, 0.2613], ["S", "4a", 0.0902, 0.4226, 0.7041], ["S", "4a", 0.0913, 0.1248, 0.8587], ["S", "4a", 0.1435, 0.0033, 0.6706], ["S", "4a", 0.1523, 0.4628, 0.4417], ["S", "4a", 0.3729, 0.0253, 0.5351], ["S", "4a", 0.378, 0.4995, 0.3009], ["S", "4a", 0.4277, 0.395, 0.1104], ["S", "4a", 0.4382, 0.078, 0.2817]], "relaxed_in": "r²SCAN+rVV10", "starting_structure": "a calculated one from the Materials Project"}, "ground_state": {"method": "r²SCAN+rVV10", "program": "dft", "energy_above_hull_meV_per_atom": 4, "magnetic_order": "ferrimagnetic", "kind_of_order_is_decided_in_this_method": false}, "notes_on_the_results": {"notes": ["Electrons, whose edge lies at a point near k = (0, 0.6, 0): 88 mₑ along b, 120 at 8° from [10−1] and 140 along [101], with a harmonic mean of 110. Their density-of-states mass, that of one band with both spins which would hold as many carriers as all their valleys do, is 12.8 mₑ. At the edge's own wavevector, the next band of its spin lies 0.02 eV higher. Among the states within 0.1 eV of the edge, that vertical distance falls to zero. The other spin's edge lies about 0.51 eV higher.", "Holes, whose edge lies at the zone-boundary point k = (1, 0, 0): 85 mₑ at 10° from the normal to the ab plane, 94 along b and 140 at 10° from a, with a harmonic mean of 100. Their density-of-states mass, that of one band with both spins which would hold as many carriers as all their valleys do, is 13.1 mₑ. At the edge's own wavevector, the next band of its spin lies 0.03 eV lower. Among the states within 0.1 eV of the edge, that vertical distance falls to zero. The other spin's edge lies about 0.19 eV lower.", "HSE06 puts the conduction bottom at zone-boundary point k = (0.5, 0.5, −0.5), so the electrons' masses may differ from these.", "HSE06 puts the valence top at zone-boundary point k = (0.5, 0.5, −0.5), so the holes' masses may differ from these.", "The gap of these bands, 0.81 eV, is well under HSE06's, 1.88, but HSE06 can overstate the gaps of such compounds, so either may be the nearer.", "The remaining notes are on the crystal's structure and ground state.", "The crystal's relaxation began in space group C2/c with 38 atoms in the primitive cell, and didn't keep that symmetry.", "The magnetic order is undecided, since the lowest states are too close to rank with confidence."], "on_the_method": {"known_error": "We have no test on magnets or on bands as narrow as its electrons' and holes', whose masses depend strongly on the functional, and whose real carriers often hop as small polarons."}}, "run_times": {"this_property": ["r²SCAN+rVV10 single point with band energies, 7 runs (38 atoms, 50 k-points, spin-polarised): from 71 s (bands at 1 k-point) to 8.8 min (bands at 160 k-points) on 16 vCPUs (AMD EPYC), summing to 38 min.", "BoltzTraP2, band interpolation and Boltzmann transport (38 atoms, 20 bands, 26 irreducible k-points): 3 s on 4 vCPUs (AMD EPYC).", "Together these used 10 vCPU-hours."]}}